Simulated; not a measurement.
{"formula": "Tb2S3", "space_group": "Pnma", "property": "phonon spectrum", "method": {"name": "harmonic phonons by finite displacements in r²SCAN", "program": "Our DFT code for the forces and phonopy 4.13 for the interpolation, with our own scripts for the force constants and sums", "known_error": "In our tests of r²SCAN on insulators without moments, the highest optical frequency at Γ, without any longitudinal shift, was typically 1.3% from the measured one (91 crystals) and the entropy at 298 K 1.2% (62), with nine in ten within about 6 and 4%, but one soft polar mode was 30% too low."}, "notes": ["The force constants are from frozen waves at 8 distinct wavevectors, on a superlattice that is at least 7 Å across.", "The LO–TO splitting is from Born charges and ε∞ found by perturbation theory in our DFT code with r²SCAN.", "On a superlattice under 10 Å across the displacements may be off by 5% or more, since it has few of the long waves on which they rest.", "The sums over the modes are given whether or not the crystal survives to each temperature, and leave out anharmonicity and thermal expansion.", "The sums also lack the part of the 4f electrons that are held in the core.", "An instability between the calculated wavevectors could be missed, as could a weak one to a uniform strain.", "The Debye temperature is that of a Debye spectrum with the same mean frequency, and can lie far from the usual one, which rests on the sound waves.", "The dispersion's lines are in the reciprocal axes of the conventional cell, and run from Γ up to the wave that doubles the primitive cell. A point with * is interpolated, which is least sure for the lowest branches, and can make a real mode imaginary. At ζ = 0 the longitudinal modes have their shift for that direction. On a superlattice under 10 Å across, a low mode with * can be off by half or more, as one was in our test of HfVGe.", "Wavevectors q are in the reciprocal axes of the conventional cell.", "Our tests of these vibrations against measurement had no crystal with a partly filled 4f shell in the core.", "The remaining notes are on the crystal's structure and ground state.", "Tb is calculated as trivalent, with its 4f electrons held in the core, so their moment and levels are left out. Its PAW file is pslibrary's, regenerated with an added f projector that was set by agreement with VASP."], "values": {"has_imaginary_modes": false, "highest_frequency_cm-1": 342, "optical_frequencies_at_gamma_cm-1": [49, 64, 64, 73, 76, 76, 77, 80, 81, 82, 84, 91, 92, 106, 120, 124, 124, 125, 131, 139, 159, 166, 171, 175, 175, 182, 182, 184, 203, 204, 206, 218, 228, 228, 228, 230, 233, 233, 237, 245, 246, 246, 248, 253, 257, 259, 266, 276, 279, 284, 288, 295, 310, 323, 330, 330, 342], "frequencies_at_zone_boundary_cm-1": {"q = (1/2, 0, 0)": [39, 39, 39, 39, 64, 64, 75, 75, 75, 75, 77, 77, 82, 82, 88, 88, 107, 107, 126, 126, 130, 130, 150, 150, 168, 168, 179, 179, 182, 182, 189, 189, 210, 210, 224, 224, 230, 230, 232, 232, 243, 243, 246, 246, 254, 254, 258, 258, 266, 266, 278, 278, 294, 294, 315, 315, 321, 321, 340, 340], "q = (0, 0, 1/2)": [44, 44, 44, 44, 61, 61, 64, 64, 73, 73, 79, 79, 81, 81, 89, 89, 108, 108, 122, 122, 135, 135, 152, 152, 171, 171, 175, 175, 179, 179, 200, 200, 219, 219, 225, 225, 229, 229, 230, 230, 234, 234, 247, 247, 249, 249, 257, 257, 271, 271, 275, 275, 289, 289, 314, 314, 325, 325, 337, 337], "q = (1/2, 0, 1/2)": [44, 44, 48, 48, 56, 56, 57, 57, 84, 84, 87, 87, 87, 87, 90, 90, 106, 106, 107, 107, 142, 142, 146, 146, 173, 173, 173, 173, 181, 181, 194, 194, 212, 212, 213, 213, 231, 231, 232, 232, 247, 247, 250, 250, 252, 252, 257, 257, 268, 268, 270, 270, 295, 295, 311, 311, 327, 327, 338, 338], "q = (0, 1/2, 1/2)": [71, 71, 75, 75, 81, 81, 91, 91, 94, 94, 99, 99, 102, 102, 106, 106, 122, 122, 136, 136, 144, 144, 159, 159, 184, 184, 189, 189, 201, 201, 202, 202, 214, 214, 217, 217, 231, 231, 232, 232, 240, 240, 247, 247, 253, 253, 256, 256, 276, 276, 289, 289, 294, 294, 297, 297, 319, 319, 323, 323], "q = (0, 1/2, 0)": [72, 72, 73, 73, 82, 82, 88, 88, 95, 95, 97, 97, 103, 103, 109, 109, 119, 119, 142, 142, 146, 146, 155, 155, 189, 189, 190, 190, 191, 191, 203, 203, 217, 217, 220, 220, 228, 228, 229, 229, 236, 236, 248, 248, 255, 255, 263, 263, 271, 271, 291, 291, 294, 294, 295, 295, 319, 319, 324, 324], "q = (1/2, 1/2, 0)": [72, 72, 72, 72, 89, 89, 89, 89, 97, 97, 97, 97, 102, 102, 102, 102, 127, 127, 127, 127, 153, 153, 153, 153, 193, 193, 193, 193, 195, 195, 195, 195, 214, 214, 214, 214, 230, 230, 230, 230, 242, 242, 242, 242, 261, 261, 261, 261, 279, 279, 279, 279, 298, 298, 298, 298, 321, 321, 321, 321], "q = (1/2, 1/2, 1/2)": [73, 73, 73, 73, 89, 89, 89, 89, 98, 98, 98, 98, 103, 103, 103, 103, 125, 125, 125, 125, 154, 154, 154, 154, 192, 192, 192, 192, 197, 197, 197, 197, 216, 216, 216, 216, 227, 227, 227, 227, 240, 240, 240, 240, 263, 263, 263, 263, 279, 279, 279, 279, 299, 299, 299, 299, 321, 321, 321, 321]}, "dispersion_cm-1": {"(ζ, 0, 0)": {"ζ = 0": [0, 0, 0, 49, 64, 64, 73, 76, 76, 77, 80, 81, 82, 84, 91, 92, 106, 120, 124, 124, 126, 131, 139, 159, 166, 171, 175, 179, 182, 182, 184, 203, 204, 218, 224, 228, 228, 230, 233, 233, 237, 245, 246, 246, 248, 253, 257, 259, 266, 276, 277, 283, 284, 295, 310, 312, 325, 330, 330, 342], "ζ = 1/4*": [20, 21, 39, 53, 54, 55, 74, 75, 76, 78, 81, 83, 83, 83, 90, 90, 103, 116, 120, 127, 128, 134, 142, 157, 166, 170, 176, 180, 181, 183, 184, 197, 206, 216, 224, 228, 228, 229, 232, 235, 237, 245, 246, 246, 248, 257, 258, 258, 262, 273, 277, 280, 291, 295, 311, 314, 321, 327, 335, 342], "ζ = 1/2": [39, 39, 39, 39, 64, 64, 75, 75, 75, 75, 77, 77, 82, 82, 88, 88, 107, 107, 126, 126, 130, 130, 150, 150, 168, 168, 179, 179, 182, 182, 189, 189, 210, 210, 224, 224, 230, 230, 232, 232, 243, 243, 246, 246, 254, 254, 258, 258, 266, 266, 278, 278, 294, 294, 315, 315, 321, 321, 340, 340]}, "(0, ζ, 0)": {"ζ = 0": [0, 0, 0, 49, 64, 64, 73, 76, 76, 77, 80, 81, 82, 84, 91, 92, 106, 120, 124, 124, 125, 131, 139, 159, 166, 171, 175, 182, 182, 184, 197, 203, 204, 206, 218, 228, 228, 229, 230, 233, 237, 245, 246, 246, 248, 253, 257, 259, 266, 276, 279, 284, 288, 295, 310, 317, 323, 330, 330, 342], "ζ = 1/4*": [55, 56, 56, 66, 77, 79, 84, 92, 93, 94, 94, 96, 103, 104, 107, 108, 118, 118, 124, 128, 130, 131, 136, 141, 177, 179, 181, 184, 194, 194, 197, 199, 207, 215, 219, 224, 226, 226, 227, 228, 235, 246, 246, 247, 262, 262, 266, 270, 273, 275, 278, 286, 289, 290, 296, 311, 313, 319, 323, 334], "ζ = 1/2": [72, 72, 73, 73, 82, 82, 88, 88, 95, 95, 97, 97, 103, 103, 109, 109, 119, 119, 142, 142, 146, 146, 155, 155, 189, 189, 190, 190, 191, 191, 203, 203, 217, 217, 220, 220, 228, 228, 229, 229, 236, 236, 248, 248, 255, 255, 263, 263, 271, 271, 291, 291, 294, 294, 295, 295, 319, 319, 324, 324]}, "(0, 0, ζ)": {"ζ = 0": [0, 0, 0, 49, 64, 64, 73, 76, 76, 77, 80, 81, 82, 84, 91, 92, 106, 120, 124, 125, 127, 131, 139, 159, 166, 171, 175, 175, 182, 182, 199, 204, 206, 218, 228, 228, 228, 228, 230, 233, 237, 245, 246, 246, 247, 253, 257, 259, 266, 271, 276, 279, 284, 288, 310, 316, 323, 330, 330, 342], "ζ = 1/4*": [22, 23, 33, 54, 62, 65, 66, 67, 73, 77, 79, 80, 83, 86, 91, 95, 100, 116, 121, 126, 131, 138, 139, 158, 167, 172, 174, 177, 179, 181, 197, 205, 211, 221, 222, 227, 228, 229, 229, 233, 236, 238, 246, 247, 250, 252, 257, 258, 265, 274, 275, 277, 285, 290, 311, 316, 323, 328, 332, 341], "ζ = 1/2": [44, 44, 44, 44, 61, 61, 64, 64, 73, 73, 79, 79, 81, 81, 89, 89, 108, 108, 122, 122, 135, 135, 152, 152, 171, 171, 175, 175, 179, 179, 200, 200, 219, 219, 225, 225, 229, 229, 230, 230, 234, 234, 247, 247, 249, 249, 257, 257, 271, 271, 275, 275, 289, 289, 314, 314, 325, 325, 337, 337]}}, "density_of_states": {"bin_width_cm-1": 20, "percent_of_modes": [0, 1, 3, 7, 12, 7, 7, 3, 3, 10, 7, 9, 9, 8, 6, 4, 5, 0]}, "mean_frequency_cm-1": 188, "mean_frequency_by_element_cm-1": {"Tb": 110, "S": 240}, "debye_temperature_of_the_mean_frequency_K": 360, "widest_gap_cm-1": 7, "branch_groups": [{"branches": 24, "range_cm-1": [0, 159], "kinetic_energy_percent": {"Tb": 92}}, {"branches": 36, "range_cm-1": [166, 342], "kinetic_energy_percent": {"S": 94}}], "zero_point_energy_meV_per_atom": 34.9, "vibrational_free_energy_meV_per_atom": {"50 K": 34, "100 K": 31, "200 K": 14, "298 K": -14, "600 K": -141, "1000 K": -369}, "vibrational_entropy_J_per_K_mol_atoms": {"50 K": 3.1, "100 K": 10.1, "200 K": 22.6, "298 K": 31.5, "600 K": 48.2, "1000 K": 60.7}, "isochoric_heat_capacity_J_per_K_mol_atoms": {"50 K": 6.3, "100 K": 14.3, "200 K": 21.1, "298 K": 23.1, "600 K": 24.4, "1000 K": 24.8}, "isochoric_specific_heat_at_298_K_J_per_g_K": 0.278, "mean_on_site_force_constant_N_per_m": {"Tb": 133, "S": 114}, "rms_displacement_along_one_axis_at_298_K_Å": {"Tb": 0.079, "S": 0.082}, "rms_displacement_along_one_axis_at_0_K_Å": {"Tb": 0.034, "S": 0.049}, "rms_displacement_by_axis_at_298_K_Å": {"Tb": {"a": 0.077, "b": 0.072, "c": 0.087}, "S": {"a": 0.08, "b": 0.081, "c": 0.084}}}, "structure": {"cell": {"a": 10.676, "b": 3.886, "c": 10.503}, "sites": [["Tb", "4c", 0.01, 0.25, 0.1866], ["Tb", "4c", 0.1919, 0.25, 0.504], ["S", "4c", 0.1193, 0.25, 0.9444], ["S", "4c", 0.2724, 0.25, 0.1961], ["S", "4c", 0.454, 0.25, 0.8731]], "relaxed_in": "r²SCAN", "starting_structure": "a calculated one from the Materials Project"}, "ground_state": {"method": "r²SCAN", "program": "our DFT code", "energy_above_hull_meV_per_atom": 0, "magnetic_order_without_4f_moments": "none"}, "notes_on_the_results": {"notes": ["The optical frequencies at Γ are without the shift of the longitudinal modes, which takes none above the highest.", "The zone's boundary is listed only where a wave doubles the cell. The softest mode there has 81% of its kinetic energy on Tb and 19% on S, and moves the atoms mostly along c. Tb moves furthest.", "The remaining notes are on the crystal's structure and ground state.", "At its size, the gap in r²SCAN is typically 20 to 40% too narrow, by our tests, and can be under half the real one."]}, "run_times": {"this_property": ["Our DFT code, r²SCAN single point, 83 runs: from 21 s (20 atoms, 128 k-points) to 1.9 min (40 atoms, 64 k-points) on 16 vCPUs (AMD EPYC), summing to 92 min.", "Our DFT code, r²SCAN DFPT permittivity and Born charges with their ground state (20 atoms, 72 k-points, 432-point k-mesh for the field's response in a reduced basis): 5.8 min on 16 vCPUs (AMD EPYC).", "phonopy, phonon spectrum and thermal properties from given force constants (20 atoms): 4 s on 4 vCPUs (AMD EPYC).", "phonopy, phonon density of states from given force constants (20 atoms): 2 s on 4 vCPUs (AMD EPYC).", "phonopy, phonon dispersion from given force constants (20 atoms): 2 s on 4 vCPUs (AMD EPYC).", "Together these used 26 vCPU-hours."]}}